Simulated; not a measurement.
{"formula": "Ba3SrZn2", "space_group": "P4/mmm", "property": "Bader charges", "method": {"name": "r²SCAN, with Bader's analysis of the density", "program": "our DFT code", "known_error": "In our tests on over 100 crystals, our DFT code's and VASP's mean charges of an element differed by 0.01 e in the median, and by about 0.3 e at most, in perchlorates, where our DFT code's match a calculation with all the electrons."}, "notes": ["Sites are numbered by element in the order of the structure's list, and are given only where an element's atoms differ by 0.05 e or more.", "A Bader charge is not an oxidation state: in a salt it's usually smaller, and in an alloy it also counts how the atoms share the space.", "Our own script averages the atoms' charges, and gives any maximum of the density on a bond between two like atoms of a non-metal or metalloid to those atoms."], "caution": "Some of these results are doubtful; see the notes after them.", "structure": {"cell": {"a": 4.144, "c": 14.92}, "sites": [["Ba", "1a", 0, 0, 0], ["Ba", "2g", 0, 0, 0.265], ["Sr", "1d", 0.5, 0.5, 0.5], ["Zn", "2h", 0.5, 0.5, 0.1395]], "relaxed_in": "r²SCAN", "starting_structure": "a calculated one from the Alexandria database"}, "values": {"mean_charges_e": null}, "ground_state": {"method": "r²SCAN", "program": "our DFT code", "energy_above_hull_meV_per_atom": 27, "magnetic_order": "ferromagnetic", "kind_of_order_is_decided_in_this_method": false}, "notes_on_the_results": {"notes": ["A run for this analysis departs from the ground state's: a moment differs by 0.59 μB. So one of the two isn't converged, or they are in different states. For that reason its figures, which follow, don't count as the crystal's values.", "Bader charges, in e, as each element's mean: Ba +0.91, Sr −0.17 and Zn −1.28.", "Where an element's atoms differ, their charges by site are: Ba1 +1.06 and Ba2 +0.84.", "The atoms' regions have mean volumes, in Å³, of: Ba 36.7, Sr 63.5 and Zn 41.4.", "The remaining notes are on the crystal's structure and ground state.", "Another structure of this formula, one from OQMD in space group P4mm, lies 23 meV per atom below the crystal.", "The magnetic order is undecided, since no order with opposed spins was tried. DFT often gives a metal weak moments that the real one lacks, so this one's may not be real."]}, "run_times": {"this_property": ["Our DFT code, r²SCAN single point with Bader charges, 2 runs (6 atoms, 392 k-points, spin-polarised): 2.8 to 3.4 min each on 4 vCPUs (Intel Xeon)."]}}